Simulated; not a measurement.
{"formula": "MnGa2Te3S", "space_group": "P1", "property": "piezoelectric response", "method": {"name": "r²SCAN+rVV10, from the Berry phases and stresses of strained cells, the Born charges and the vibrations at Γ, at 0 K, with those charges from Berry phases, and with the electronic permittivity in PBEsol+U (U = 3.9 eV on Mn), in its magnetic order", "program": "dft", "known_error": "In our tests of r²SCAN on three crystals like wurtzite, d₃₃ was 2 to 20% from the measured one, and a soft crystal's coefficients, or those whose electrons' and atoms' parts largely cancel, can be much further off; none of those tests was on a magnet."}, "notes": ["The coefficients are the independent ones of one domain, in Voigt's notation, with x along a and y in the plane of a and b. e is for a held strain, and d for a free crystal. Both change sign in the inverted crystal.", "The values leave out spin–orbit coupling.", "The remaining notes are on the crystal's structure and ground state.", "Without a U, the gap in r²SCAN+rVV10 of a compound with moments on an open d shell can be several times too narrow.", "With spin–orbit coupling a gap in r²SCAN+rVV10 is usually too narrow, so it needn't be nearer the real one than the gap without.", "r²SCAN+rVV10 can choose the wrong magnetic order, or give one to a crystal that really has none."], "caution": "Some of these results are doubtful; see the notes after them.", "structure": {"cell": {"a": 5.889, "b": 5.998, "c": 6.994, "alpha": 115.04, "beta": 113.26, "gamma": 91.16}, "sites": [["Mn", "1a", 0, 0, 0], ["Ga", "1a", 0.2291, 0.6946, 0.4673], ["Ga", "1a", 0.4544, 0.4567, 0.9861], ["Te", "1a", 0.0678, 0.5585, 0.7092], ["Te", "1a", 0.5944, 0.1013, 0.7083], ["Te", "1a", 0.8393, 0.8489, 0.2527], ["S", "1a", 0.3506, 0.3619, 0.2344]], "relaxed_in": "r²SCAN+rVV10", "starting_structure": "a calculated one from the Open Quantum Materials Database"}, "values": {"largest_longitudinal_e_C_per_m2": 0.1, "largest_longitudinal_d_pC_per_N": 2.3, "largest_shear_d_pC_per_N": 4.9, "size_of_hydrostatic_d_pC_per_N": 1.3, "largest_longitudinal_g_mV_m_per_N": 22.9, "largest_thickness_coupling_k2_percent": 0.1, "largest_shear_thickness_coupling_k2_percent": 0.3, "largest_clamped_film_e31f_C_per_m2": 0.12, "largest_harvesting_figure_GPa": 0.14, "e_C_per_m2": {"e11": 0.05, "e12": 0.01, "e13": 0.03, "e14": 0.03, "e15": 0.04, "e16": -0.02, "e21": 0.06, "e22": -0.04, "e23": 0.03, "e24": -0.01, "e25": 0.01, "e26": -0.01, "e31": 0.03, "e32": 0.04, "e33": 0.03, "e34": -0.03, "e35": -0.01, "e36": 0.08}, "d_pC_per_N": {"d11": 1.5, "d12": -0.7, "d13": 0.2, "d14": 1.1, "d15": 1.9, "d16": -1.0, "d21": 2.0, "d22": -1.9, "d23": 0.5, "d24": -0.2, "d25": 0.9, "d26": -0.4, "d31": -0.5, "d32": 0.7, "d33": 0.4, "d34": -1.1, "d35": -0.7, "d36": 3.2}}, "ground_state": {"method": "r²SCAN+rVV10", "program": "dft", "energy_above_hull_meV_per_atom": 51, "magnetic_order": "antiferromagnetic"}, "notes_on_the_results": {"notes": ["Those differ slightly, which adds to the error of any difference between the runs, and can by itself fail a check.", "Perturbation theory here doesn't take r²SCAN with spin, so the electronic permittivity, on which k² and g rest in part, is PBEsol+U's. HSE06 gave no electronic permittivity. The response to a field didn't converge with the k-points of our usual mesh, and no finer one was run. So PBEsol stood in for HSE06, with a U of 3.9 eV on Mn. In our tests PBEsol+U's value was 8 to 34% above HSE06's in seven magnets, and 81% in one with a narrow gap, so it doesn't compare well with another crystal's in HSE06.", "Elastic constants, with the atoms free and no field: C₁₁ = 51.6, C₁₂ = 24.7, C₁₃ = 30.3, C₂₂ = 51.6, C₂₃ = 30.0, C₃₃ = 52.8, C₄₄ = 28.5, C₅₅ = 28.7 and C₆₆ = 24.5 GPa, among others.", "The longitudinal e is largest in size along (x, y, z) = (0.81, 0.33, 0.49), at +0.10 C/m². Of that, −0.35 comes from the electrons with the atoms held, and +0.45 from the atoms' shifts.", "A plate's most nearly longitudinal thickness vibration has a coupling k² of up to 0.1%, with the plate's normal along (x, y, z) = (0.87, 0.19, 0.46). Along it, the static permittivity with the cell held is 11.6, and the stiffness against stretching is 61 GPa. A shear thickness vibration's k² is up to 0.3%, with the normal along (x, y, z) = (−0.89, −0.37, 0.26). Its motion is along (x, y, z) = (−0.58, 0.66, −0.48), with an e of 0.07 C/m² in size and a stiffness at zero field of 14.8 GPa. The static permittivity along that normal is 11.5.", "In a film that its substrate holds in the plane, the transverse coefficient e₃₁,f, which is the charge on its faces for a stretch in the plane, is up to 0.12 C/m² in size, with the film's normal along (x, y, z) = (−0.55, −0.70, 0.46). With that normal, e₃₁,f is −0.12 C/m² for a stretch along (x, y, z) = (0.79, −0.26, 0.55), against −0.03 for one across that. Of the −0.12, +0.41 comes from the electrons with the atoms held, and −0.53 from the atoms' shifts. The harvesting figure e₃₁,f²/ε is up to 0.14 GPa, with the normal along (x, y, z) = (−0.54, −0.71, 0.45), where the film's relative permittivity is 11.3.", "In size, the largest longitudinal d is 2.3 pC/N, along (x, y, z) = (−0.30, −0.88, 0.37). The largest voltage coefficient g of a plate with electrodes on its faces, which is d over the free crystal's permittivity, both along its normal, is 22.9 mV m/N, along (x, y, z) = (−0.29, −0.89, 0.36). The largest shear coefficient of any cut is 4.9 pC/N in size, with the field along (x, y, z) = (0.81, 0.57, −0.15), and the shear in a plane that contains the field. The hydrostatic coefficient, which is the polarisation that an equal pressure on all sides gives, is 1.3 pC/N in size.", "The electrons' and the atoms' parts largely cancel, so e and the figures that follow from it are rough.", "A run warned that its k-mesh is coarse for the Berry phase, since the states at two neighbouring points overlap by only 0.79. So e and the figures that follow from it may be off, by an amount that we haven't tested.", "For comparison, the crystal was relaxed again and calculated wholly in PBEsol, with a U of 3.9 eV on Mn, without dispersion forces. Its volume there is 0.1% smaller. Its gap on the k-mesh is then 1.40 eV. That gives a largest longitudinal e of 0.14 C/m² and d of 3.2 pC/N. That relaxation, and any run in PBEsol with phonons or Berry phases, count in this record's times, but not in its values."]}, "run_times": {"this_property": ["r²SCAN+rVV10 finite-difference Γ-point phonons with their ground state (14 atoms, 48 k-points, spin-polarised): 8.2 min on 16 vCPUs (AMD EPYC).", "r²SCAN+rVV10 single point with Berry-phase polarisation, 56 runs (14 atoms, spin-polarised): from 18 s (90 k-points) to 60 s (75 k-points) on 16 vCPUs, summing to 37 min.", "HSE06 single point (14 atoms, 12 k-points, spin-polarised): 38 s on 16 vCPUs (Intel Xeon).", "HSE06 DFPT permittivity and Born charges with their ground state (14 atoms, 12 k-points, spin-polarised): 16 min on 32 vCPUs (Intel Xeon).", "PBEsol+U single point (14 atoms, 24 k-points, spin-polarised): 19 s on 4 vCPUs (Intel Xeon).", "PBEsol+U single point, 2 runs (14 atoms, spin-polarised): 14 s (120 k-points) and 24 s (108 k-points) on 16 vCPUs (AMD EPYC).", "PBEsol+U single point with band energies, 7 runs (14 atoms, spin-polarised): from 17 s (108 k-points, bands at 15 k-points) to 62 s (120 k-points, bands at 107 k-points) on 16 vCPUs, summing to 3.8 min.", "PBEsol+U DFPT permittivity and Born charges with their ground state (14 atoms, 12 k-points, spin-polarised): 59 s on 16 vCPUs (AMD EPYC).", "PBEsol+U DFPT permittivity and Born charges with their ground state (14 atoms, 48 k-points, further k-points of its own for the field's response, spin-polarised): 3.6 min on 16 vCPUs (Intel Xeon).", "PBEsol+U relaxation (14 atoms, 24 k-points, spin-polarised, 6 steps): 17 s on 16 vCPUs (AMD EPYC).", "PBEsol+U DFPT Γ-point phonons, permittivity and Born charges with their ground state (14 atoms, 48 k-points, 90-point k-mesh for the density and further k-points of its own for the field's response, spin-polarised): 9.2 min on 16 vCPUs (Intel Xeon).", "PBEsol+U single point with Berry-phase polarisation, 13 runs (14 atoms, 90 k-points, spin-polarised): 14 to 45 s each on 16 vCPUs, summing to 5.2 min.", "Together these used 27 vCPU-hours."]}}